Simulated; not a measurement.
{"formula": "Ga3VO7", "space_group": "R3m", "property": "electronic permittivity and Born charges", "method": {"name": "HSE06 perturbation theory, with the ions held, on the structure from r²SCAN", "program": "dft", "known_error": "In our tests of HSE06 on 19 crystals without moments, the electronic permittivity was typically 2% from the measured one, and at worst 35% too low."}, "notes": ["The indices and the reflectance, at normal incidence, hold well below the gap and above the vibrations, and the polarisability is by Clausius and Mossotti's relation. A single permittivity is a mean over directions, and the single index and the reflectance follow from the mean electronic permittivity. The principal indices are listed lowest first, and the birefringence is their spread.", "Tensors have x along a and y in the plane of a and b, and a Born tensor is that of the atom at its site's listed position, with a row for each direction of the field. An element's sites are numbered in the structure's order.", "The structure's stability wasn't tested in HSE06.", "The remaining notes are on the crystal's structure and ground state.", "In our tests on thirteen oxides of pentavalent V, the gap in r²SCAN was from 13% narrower than the measured one to 30% wider, and more often wider."], "values": {"electronic_permittivity": 3.64, "refractive_index": 1.91, "principal_refractive_indices": [1.904, 1.911, 1.911], "birefringence": 0.008, "reflectance_below_the_gap": 0.098, "electronic_polarisability_Å3_per_formula_unit": 14.6, "electronic_permittivity_tensor": [[3.65, 0, 0], [0, 3.65, 0], [0, 0, 3.62]], "born_charges_e": [{"site": "Ga", "mean": 3.43, "tensor": [[3.62, -0.32, 0.48], [-0.32, 3.24, -0.28], [0.38, -0.22, 3.42]]}, {"site": "V", "mean": 4.21, "tensor": [[4.36, 0, 0], [0, 4.36, 0], [0, 0, 3.91]]}, {"site": "O1", "mean": -2.32, "tensor": [[-1.59, 0, 0], [0, -1.59, 0], [0, 0, -3.8]]}, {"site": "O2", "mean": -2.09, "tensor": [[-2.03, -0.13, 0.4], [-0.13, -2.18, -0.23], [0.58, -0.34, -2.07]]}, {"site": "O3", "mean": -1.96, "tensor": [[-2.93, 1.18, -1.11], [1.18, -1.57, 0.64], [-0.88, 0.51, -1.39]]}]}, "structure": {"cell": {"a": 8.074, "c": 6.941}, "sites": [["Ga", "9b", 0.1253, 0.8747, 0], ["V", "3a", 0, 0, 0.594], ["O", "3a", 0, 0, 0.8521], ["O", "9b", 0.2031, 0.7969, 0.774], ["O", "9b", 0.2201, 0.7799, 0.1869]], "relaxed_in": "r²SCAN", "starting_structure": "a calculated one, made by putting other elements into a structure from the Materials Project or the Crystallography Open Database and relaxing it with the learned potential PET-OMat"}, "ground_state": {"method": "r²SCAN", "program": "dft", "energy_above_hull_meV_per_atom": 22, "magnetic_order": "none"}, "run_times": {"this_property": ["HSE06 single point (11 atoms, 3×3×3 k-mesh): 13 s on 16 vCPUs (AMD EPYC).", "HSE06 DFPT permittivity and Born charges with their ground state (11 atoms, 3×3×3 k-mesh): 87 s on 16 vCPUs (AMD EPYC).", "Together these used 27 vCPU-minutes."]}}